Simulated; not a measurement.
{"formula": "CaGaSn", "space_group": "P6_3/mmc", "property": "Bader charges", "method": {"name": "r²SCAN, with Bader's analysis of the density", "program": "our DFT code", "known_error": "In our tests on over 100 crystals, our DFT code's and VASP's mean charges of an element differed by 0.01 e in the median, and by about 0.3 e at most, in perchlorates, where our DFT code's match a calculation with all the electrons."}, "notes": ["Sites are numbered by element in the order of the structure's list, and are given only where an element's atoms differ by 0.05 e or more.", "A Bader charge is not an oxidation state: in a salt it's usually smaller, and in an alloy it also counts how the atoms share the space.", "Our own script averages the atoms' charges, and gives any maximum of the density on a bond between two like atoms of a non-metal or metalloid to those atoms.", "Electrons between the atoms, as in an electride, count as an atom's unless the density has a maximum there.", "The values leave out spin–orbit coupling."], "values": {"mean_charges_e": {"Ca": 1.37, "Ga": -0.47, "Sn": -0.9}, "charges_of_unlike_sites_e": {"Ca1": 1.4, "Ca2": 1.33}, "mean_basin_volumes_Å3": {"Ca": 15.1, "Ga": 23.6, "Sn": 38.0}}, "structure": {"cell": {"a": 4.468, "c": 17.753}, "sites": [["Ca", "2a", 0, 0, 0], ["Ca", "2b", 0, 0, 0.25], ["Ga", "4f", "1/3", "2/3", 0.1665], ["Sn", "4f", "1/3", "2/3", 0.6146]], "relaxed_in": "r²SCAN", "starting_structure": "a calculated one from the Materials Project"}, "ground_state": {"method": "r²SCAN", "program": "our DFT code", "energy_above_hull_meV_per_atom": 0, "magnetic_order": "none"}, "run_times": {"this_property": ["Our DFT code, r²SCAN single point with Bader charges (12 atoms, 363 k-points): 22 s on 4 vCPUs (AMD EPYC)."]}}